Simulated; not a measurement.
{"material": "amorphous Ge₃₁As₂₂S₂₆Se₂₁", "nominal_atomic_percent": {"As": 22.0, "Ge": 31.0, "S": 26.0, "Se": 21.0}, "how_its_cells_were_made": "A learned potential (a NEP) cooled 6 melts of about 100 atoms (starting temperature 1200 K) at 0.7 K/ps, under 0.3 GPa, and another, PET-MAD, annealed them. VASP, in r²SCAN+rVV10 without spin, then relaxed each glass's atoms and volume at 0 K. The melts were cooled under a load, which was chosen to bring six trial glasses near their measured densities. So fast a quench leaves more disorder than a real glass has, and the composition may really crystallise or unmix.", "cell": "Number 6 of 6. One cell's values scatter about the glass's.", "atoms_in_the_cell": {"As": 22, "Ge": 31, "S": 26, "Se": 21}, "structure": {"method": "A learned potential's quench, last relaxed in r²SCAN+rVV10 by our DFT code.", "cubic_cell_side_angstrom": 13.857, "positions_angstrom": {"As": [[13.0, 3.57, 0.54], [9.92, 8.68, 2.81], [7.35, 10.11, 5.12], [6.87, 10.62, 2.79], [7.15, 6.16, 10.27], [2.46, 8.93, 6.45], [10.52, 11.71, 5.22], [0.45, 9.12, 7.9], [12.29, 1.71, 1.93], [9.15, 8.39, 12.91], [8.16, 12.35, 5.94], [4.1, 8.74, 0.48], [10.04, 12.6, 2.95], [10.27, 5.03, 2.41], [9.08, 10.69, 1.68], [4.02, 10.74, 7.29], [13.57, 4.58, 4.59], [9.71, 9.39, 5.14], [13.54, 2.1, 4.06], [8.05, 13.78, 3.9], [10.03, 2.58, 2.08], [5.61, 7.93, 12.51]], "Ge": [[9.4, 6.5, 11.31], [12.71, 5.19, 2.38], [13.65, 11.59, 7.79], [4.94, 13.81, 7.81], [1.91, 9.24, 9.85], [3.77, 7.06, 10.92], [10.96, 11.65, 13.28], [3.81, 12.23, 3.17], [7.51, 0.72, 9.17], [3.75, 5.16, 9.21], [12.36, 8.89, 2.7], [0.98, 9.98, 4.88], [8.15, 9.92, 11.24], [12.68, 0.54, 10.67], [9.65, 1.76, 4.36], [4.11, 11.29, 0.76], [6.5, 6.06, 2.75], [6.07, 4.11, 13.56], [5.18, 0.65, 0.71], [2.16, 12.09, 8.37], [3.49, 3.22, 3.18], [9.48, 5.16, 4.71], [2.5, 3.55, 12.77], [2.97, 4.42, 6.19], [1.09, 2.62, 10.0], [1.21, 0.49, 0.18], [10.04, 5.6, 8.23], [9.97, 12.09, 9.94], [1.06, 11.29, 1.8], [6.49, 3.86, 11.08], [11.24, 3.6, 10.91]], "S": [[5.76, 12.54, 13.62], [1.69, 13.19, 2.75], [2.34, 11.31, 10.52], [9.19, 10.14, 9.23], [6.21, 12.77, 9.39], [10.01, 4.69, 12.48], [1.29, 2.99, 0.95], [7.44, 5.58, 0.77], [6.75, 2.23, 0.77], [2.0, 9.61, 2.89], [10.16, 3.5, 8.92], [10.94, 6.02, 6.22], [13.04, 8.58, 4.8], [4.79, 0.5, 2.86], [5.37, 4.58, 3.87], [2.91, 0.38, 8.55], [4.05, 4.91, 0.11], [11.06, 1.54, 11.81], [10.95, 6.95, 9.76], [3.36, 2.39, 5.43], [12.71, 10.99, 1.91], [3.86, 8.38, 9.11], [0.8, 0.67, 11.6], [7.83, 6.71, 4.46], [8.5, 3.33, 5.49], [4.47, 3.26, 10.26]], "Se": [[11.76, 1.36, 5.46], [4.88, 5.45, 7.11], [4.67, 12.55, 5.79], [6.38, 1.81, 7.41], [12.21, 12.01, 10.81], [13.23, 1.41, 8.6], [7.66, 1.81, 11.27], [5.81, 9.94, 11.24], [5.54, 8.45, 2.48], [13.3, 7.23, 1.28], [8.69, 12.2, 11.97], [1.9, 11.41, 13.46], [0.21, 12.11, 5.41], [7.79, 6.27, 8.01], [1.61, 7.73, 11.69], [1.58, 4.8, 8.11], [11.31, 9.3, 12.56], [13.41, 4.43, 10.95], [9.76, 0.08, 8.51], [1.99, 5.37, 4.16], [3.48, 1.17, 12.97]]}}, "density": {"method": "The volume that VASP's r²SCAN+rVV10 gave after the learned potential's quench.", "known_error": "It was about 4% under the measured density in 32 chalcogenide glasses and films.", "g_per_cm3": 3.99}, "thermal_conductivity": {"method": "Calculated by the harmonic theory of Allen and Feldman, in r²SCAN+rVV10 without spin, by our plane-wave PAW DFT code. That relaxed the cell's atoms again at its volume, to 0.003 eV/Å, and found its force constants by perturbation theory, at 300 eV and Γ. They were interpolated to 4×4×4 wavevectors, with the long-ranged forces of the Born charges. A mode's diffusivity sums its couplings to the others by the heat flux, and we gave that sum's delta function a Gaussian's standard deviation of 0.52 meV, which is four spacings of the lower half of the modes. The modes have Bose–Einstein statistics, and the structure is frozen at every temperature. Anharmonicity, the long free paths of sound waves, any electrons' heat and a film's interfaces are left out.", "known_error": "It usually reads low, and it failed its check on changes. For about 35 chalcogenide glasses and films at room temperature, it gave a median of about 0.75 of the measured value, and 0.6 to 1.15 for eight in ten. Most bulk selenides read about 0.7, as did Ge₂Sb₂Te₅, the best-measured film, while one laboratory's films and two Te-rich glasses mostly read high. It followed the changes among bulk Ge–Ga–Se glasses, but among like tellurides it did worse than assuming none. Other temperatures are unchecked, and many such glasses soften or crystallise below 600 K.", "at_300_k_w_per_m_k": 0.18, "along_x_y_and_z_at_300_k_w_per_m_k": [0.181, 0.194, 0.166], "by_temperature_w_per_m_k": {"100 K": 0.155, "150 K": 0.168, "200 K": 0.175, "250 K": 0.178, "300 K": 0.18, "400 K": 0.182, "500 K": 0.183, "600 K": 0.184}}, "dielectric_response": {"method": "Perturbation theory in r²SCAN+rVV10 by our DFT code, on one shifted k-point, with the ions' part from the harmonic modes at Γ. One soft mode can dominate that part in a cell.", "known_error": "These weren't checked against measurements, and defect levels in a quenched cell's gap can inflate them. In 99 chalcogenide cells the electronic constant was a median 6% above that of a method in VASP, and the static one 9%.", "electronic_dielectric_constant": 8.21, "static_dielectric_constant": 12.5, "mean_born_charges_e": {"As": 0.14, "Ge": 2.37, "S": -1.86, "Se": -1.35}}, "run_times": ["r²SCAN+rVV10 relaxation, perturbation theory with a field and Allen–Feldman sums in our DFT code (100 atoms): 846 s on 16 vCPUs (AMD EPYC)."]}